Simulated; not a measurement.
{"series": "HfO2 with n Mg on cation sites and 2n Ta on cation sites, in a cell of 32 formula units, stress-free", "what_changes": "the number n", "about": "These values are gathered from the members' own records, and the series may have further members that aren't given here. A pair of members is compared in the methods that have both. The methods disagree on it if two put it in opposite orders, each by more than any stated margin, and it's otherwise too close to tell if one is within that margin. Signs are counted likewise. A percentage is null where the mean size is within the margin. Agreement between methods doesn't show that they're right.", "quantities": [{"quantity": "the monoclinic (P2₁/c) phase's energy over the polar phase's, in meV per formula unit", "methods_and_checks": ["DFT, from structures that the learned potential PET-MAD proposed. Each semilocal functional has its own relaxations, and any other method is a single point on those of r²SCAN+rVV10. The nearest checks against measurements follow, for r²SCAN+rVV10. The tetragonal phase's energy over the monoclinic's at 0 K, against the heats of that change in hot HfO2 and ZrO2: 28% too high on 2 values (mark 30%); the change is 98% off. This missed our marks. Whether the dopants with which one lab found a high remanent polarisation (Y, La, Sr, Ba, Nd, Sm and Er) favour polar over monoclinic HfO2, at 6.25%, more than those with a low one (Al, Ga, In, Mg, Co and Ni): 42 of 42 pairs go the right way. This met our marks. The order within either group wasn't tested. Which way HfO2's phases move with more Y, Sr, Ba, Mg or Ce, against experiment: 5 of 6 go the right way. This met our marks. The wrong one is Mg's."], "members": [{"member": "n = 0 (Hf32O64)", "r²SCAN+rVV10": -44.2, "r²SCAN": -61.7, "PBEsol": -60.8, "LDA": -49.6, "HSE06": -69.3, "RPA@r²SCAN": -45.1}, {"member": "n = 1 (Hf29Ta2MgO64)", "r²SCAN+rVV10": -43.3, "r²SCAN": -60.3, "PBEsol": -59.3, "LDA": -48.4, "HSE06": -68.1}, {"member": "n = 2 (Hf26Ta4Mg2O64)", "r²SCAN+rVV10": -57.2, "r²SCAN": -73.1, "PBEsol": -72.0, "LDA": -61.7, "HSE06": -81.1}], "agreement": {"margin": 2.0, "all methods": {"on_each_member's_sign": {"agree": 3, "disagree": 0}, "on_each_pair's_order": {"agree": 2, "disagree": 0, "too_close_to_tell": 1}}, "r²SCAN against r²SCAN+rVV10": {"on_each_member's_sign": {"agree": 3, "disagree": 0}, "on_each_pair's_order": {"agree": 2, "disagree": 0, "too_close_to_tell": 1}, "mean_difference": -16.8, "mean_absolute_difference_as_percent_of_the_mean_size": 34.8, "mean_absolute_difference_in_changes_between_members_as_percent_of_their_mean_size": 11.5}, "PBEsol against r²SCAN+rVV10": {"on_each_member's_sign": {"agree": 3, "disagree": 0}, "on_each_pair's_order": {"agree": 2, "disagree": 0, "too_close_to_tell": 1}, "mean_difference": -15.8, "mean_absolute_difference_as_percent_of_the_mean_size": 32.8, "mean_absolute_difference_in_changes_between_members_as_percent_of_their_mean_size": 12.9}, "LDA against r²SCAN+rVV10": {"on_each_member's_sign": {"agree": 3, "disagree": 0}, "on_each_pair's_order": {"agree": 2, "disagree": 0, "too_close_to_tell": 1}, "mean_difference": -5.0, "mean_absolute_difference_as_percent_of_the_mean_size": 10.4, "mean_absolute_difference_in_changes_between_members_as_percent_of_their_mean_size": 6.5}, "HSE06 against r²SCAN+rVV10": {"on_each_member's_sign": {"agree": 3, "disagree": 0}, "on_each_pair's_order": {"agree": 2, "disagree": 0, "too_close_to_tell": 1}, "mean_difference": -24.6, "mean_absolute_difference_as_percent_of_the_mean_size": 51.0, "mean_absolute_difference_in_changes_between_members_as_percent_of_their_mean_size": 8.6}}}, {"quantity": "the tetragonal (P4₂/nmc) phase's energy over the polar phase's, in meV per formula unit", "methods_and_checks": ["DFT, from structures that the learned potential PET-MAD proposed. Each semilocal functional has its own relaxations, and any other method is a single point on those of r²SCAN+rVV10. The nearest checks against measurements follow, for r²SCAN+rVV10. The tetragonal phase's energy over the monoclinic's at 0 K, against the heats of that change in hot HfO2 and ZrO2: 28% too high on 2 values (mark 30%); the change is 98% off. This missed our marks. Whether the dopants with which one lab found a high remanent polarisation (Y, La, Sr, Ba, Nd, Sm and Er) favour polar over monoclinic HfO2, at 6.25%, more than those with a low one (Al, Ga, In, Mg, Co and Ni): 42 of 42 pairs go the right way. This met our marks. The order within either group wasn't tested. Which way HfO2's phases move with more Y, Sr, Ba, Mg or Ce, against experiment: 5 of 6 go the right way. This met our marks. The wrong one is Mg's."], "members": [{"member": "n = 0 (Hf32O64)", "r²SCAN+rVV10": 81.3, "r²SCAN": 82.7, "PBEsol": 75.3, "LDA": 68.3, "HSE06": 77.2, "RPA@r²SCAN": 74.4}, {"member": "n = 1 (Hf29Ta2MgO64)", "note": "Its own record lists a doubt. In r²SCAN, the tetragonal phase relaxed to a structure nearer to the polar phase.", "r²SCAN+rVV10": 70.5, "PBEsol": 65.5, "LDA": 63.1, "HSE06": 64.4}, {"member": "n = 2 (Hf26Ta4Mg2O64)", "note": "Its own record lists a doubt. The cell that is listed as tetragonal is so only on average. It has distorted with the cell's own period, and only 58% of the Hf and Zr that could have eight bonds keep them. An undistorted tetragonal phase would lie higher.", "r²SCAN+rVV10": 57.2, "r²SCAN": 55.7, "PBEsol": 52.3, "LDA": 48.5, "HSE06": 51.6}], "agreement": {"margin": 2.0, "all methods": {"on_each_member's_sign": {"agree": 3, "disagree": 0}, "on_each_pair's_order": {"agree": 3, "disagree": 0}}, "PBEsol against r²SCAN+rVV10": {"on_each_member's_sign": {"agree": 3, "disagree": 0}, "on_each_pair's_order": {"agree": 3, "disagree": 0}, "mean_difference": -5.3, "mean_absolute_difference_as_percent_of_the_mean_size": 7.6, "mean_absolute_difference_in_changes_between_members_as_percent_of_their_mean_size": 4.6}, "LDA against r²SCAN+rVV10": {"on_each_member's_sign": {"agree": 3, "disagree": 0}, "on_each_pair's_order": {"agree": 3, "disagree": 0}, "mean_difference": -9.7, "mean_absolute_difference_as_percent_of_the_mean_size": 13.9, "mean_absolute_difference_in_changes_between_members_as_percent_of_their_mean_size": 23.2}, "HSE06 against r²SCAN+rVV10": {"on_each_member's_sign": {"agree": 3, "disagree": 0}, "on_each_pair's_order": {"agree": 3, "disagree": 0}, "mean_difference": -5.27, "mean_absolute_difference_as_percent_of_the_mean_size": 7.6, "mean_absolute_difference_in_changes_between_members_as_percent_of_their_mean_size": 8.3}, "r²SCAN against r²SCAN+rVV10": {"on_each_member's_sign": {"agree": 2, "disagree": 0}, "on_each_pair's_order": {"agree": 1, "disagree": 0}, "mean_difference": -0.05, "mean_absolute_difference_as_percent_of_the_mean_size": 2.1, "mean_absolute_difference_in_changes_between_members_as_percent_of_their_mean_size": 12.0}}}, {"quantity": "the polar phase's gap, in eV", "methods_and_checks": ["DFT, from structures that the learned potential PET-MAD proposed. Each semilocal functional has its own relaxations, and any other method is a single point on those of r²SCAN+rVV10. The gap counts a defect's level. The nearest checks against measurements follow. The HSE06 gap, against a film of Hf0.5Zr0.5O2: 6% too high on 1 value (mark 10%). This met our marks."], "members": [{"member": "n = 0 (Hf32O64)", "r²SCAN+rVV10": 4.98, "r²SCAN": 4.98, "PBEsol": 4.38, "LDA": 4.37, "HSE06": 6.14, "G₀W₀@r²SCAN": 6.47}, {"member": "n = 1 (Hf29Ta2MgO64)", "r²SCAN+rVV10": 4.18, "r²SCAN": 4.2, "PBEsol": 3.69, "LDA": 3.67, "HSE06": 5.33}, {"member": "n = 2 (Hf26Ta4Mg2O64)", "r²SCAN+rVV10": 3.93, "r²SCAN": 3.97, "PBEsol": 3.48, "LDA": 3.42, "HSE06": 5.03}], "agreement": {"margin": 0.03, "all methods": {"on_each_member's_sign": {"agree": 3, "disagree": 0}, "on_each_pair's_order": {"agree": 3, "disagree": 0}}, "r²SCAN against r²SCAN+rVV10": {"on_each_member's_sign": {"agree": 3, "disagree": 0}, "on_each_pair's_order": {"agree": 3, "disagree": 0}, "mean_difference": 0.02, "mean_absolute_difference_as_percent_of_the_mean_size": 0.5, "mean_absolute_difference_in_changes_between_members_as_percent_of_their_mean_size": 3.8}, "PBEsol against r²SCAN+rVV10": {"on_each_member's_sign": {"agree": 3, "disagree": 0}, "on_each_pair's_order": {"agree": 3, "disagree": 0}, "mean_difference": -0.513, "mean_absolute_difference_as_percent_of_the_mean_size": 11.8, "mean_absolute_difference_in_changes_between_members_as_percent_of_their_mean_size": 14.3}, "LDA against r²SCAN+rVV10": {"on_each_member's_sign": {"agree": 3, "disagree": 0}, "on_each_pair's_order": {"agree": 3, "disagree": 0}, "mean_difference": -0.543, "mean_absolute_difference_as_percent_of_the_mean_size": 12.5, "mean_absolute_difference_in_changes_between_members_as_percent_of_their_mean_size": 9.5}, "HSE06 against r²SCAN+rVV10": {"on_each_member's_sign": {"agree": 3, "disagree": 0}, "on_each_pair's_order": {"agree": 3, "disagree": 0}, "mean_difference": 1.14, "mean_absolute_difference_as_percent_of_the_mean_size": 26.1, "mean_absolute_difference_in_changes_between_members_as_percent_of_their_mean_size": 5.7}}}, {"quantity": "the barrier to uniform reversal by the tetragonal structure, in meV per formula unit", "methods_and_checks": ["DFT, from structures that the learned potential PET-MAD proposed. Each semilocal functional has its own relaxations, and any other method is a single point on those of r²SCAN+rVV10. A barrier is its top over the starting state, so it leaves out the larger climb from any lower structure on the way. Barriers have no measured values. The nearest checks against measurements follow, for r²SCAN+rVV10. The steepest slope of a uniform reversal's energy against its polarisation, on the route where it's least, against the coercive fields along c of (111) HfO2 films with Ce, Y or Zr: 7.7 times as large on 5 values (mark 50%). This missed our marks. Films switch by nuclei and moving walls."], "members": [{"member": "n = 0 (Hf32O64)", "r²SCAN+rVV10": 85.6, "r²SCAN": 84.6, "PBEsol": 79.8, "LDA": 78.9, "HSE06": 80.2, "RPA@r²SCAN": 83.9}, {"member": "n = 1 (Hf29Ta2MgO64)", "r²SCAN+rVV10": 79.3, "r²SCAN": 79.0, "PBEsol": 75.2, "LDA": 74.5, "HSE06": 71.0}, {"member": "n = 2 (Hf26Ta4Mg2O64)", "r²SCAN+rVV10": 72.1, "r²SCAN": 70.3, "PBEsol": 68.0, "LDA": 70.9, "HSE06": 62.6}], "agreement": {"margin": 2.0, "all methods": {"on_each_member's_sign": {"agree": 3, "disagree": 0}, "on_each_pair's_order": {"agree": 3, "disagree": 0}}, "r²SCAN against r²SCAN+rVV10": {"on_each_member's_sign": {"agree": 3, "disagree": 0}, "on_each_pair's_order": {"agree": 3, "disagree": 0}, "mean_difference": -1.03, "mean_absolute_difference_as_percent_of_the_mean_size": 1.3, "mean_absolute_difference_in_changes_between_members_as_percent_of_their_mean_size": 11.1}, "PBEsol against r²SCAN+rVV10": {"on_each_member's_sign": {"agree": 3, "disagree": 0}, "on_each_pair's_order": {"agree": 3, "disagree": 0}, "mean_difference": -4.67, "mean_absolute_difference_as_percent_of_the_mean_size": 5.9, "mean_absolute_difference_in_changes_between_members_as_percent_of_their_mean_size": 12.6}, "LDA against r²SCAN+rVV10": {"on_each_member's_sign": {"agree": 3, "disagree": 0}, "on_each_pair's_order": {"agree": 3, "disagree": 0}, "mean_difference": -4.23, "mean_absolute_difference_as_percent_of_the_mean_size": 5.4, "mean_absolute_difference_in_changes_between_members_as_percent_of_their_mean_size": 40.7}, "HSE06 against r²SCAN+rVV10": {"on_each_member's_sign": {"agree": 3, "disagree": 0}, "on_each_pair's_order": {"agree": 3, "disagree": 0}, "mean_difference": -7.73, "mean_absolute_difference_as_percent_of_the_mean_size": 9.8, "mean_absolute_difference_in_changes_between_members_as_percent_of_their_mean_size": 30.4}}}, {"quantity": "the barrier to uniform reversal across the cation planes, in meV per formula unit", "methods_and_checks": ["DFT, from structures that the learned potential PET-MAD proposed. Each semilocal functional has its own relaxations, and any other method is a single point on those of r²SCAN+rVV10. A barrier is its top over the starting state, so it leaves out the larger climb from any lower structure on the way. Barriers have no measured values. The nearest checks against measurements follow, for r²SCAN+rVV10. The steepest slope of a uniform reversal's energy against its polarisation, on the route where it's least, against the coercive fields along c of (111) HfO2 films with Ce, Y or Zr: 7.7 times as large on 5 values (mark 50%). This missed our marks. Films switch by nuclei and moving walls."], "members": [{"member": "n = 0 (Hf32O64)", "r²SCAN+rVV10": 167.7, "r²SCAN": 182.0, "PBEsol": 170.5, "LDA": 166.2, "HSE06": 200.1, "RPA@r²SCAN": 180.2}, {"member": "n = 1 (Hf29Ta2MgO64)", "r²SCAN+rVV10": 163.0, "r²SCAN": 176.3, "PBEsol": 164.9, "LDA": 161.3, "HSE06": 193.1}, {"member": "n = 2 (Hf26Ta4Mg2O64)", "r²SCAN+rVV10": 168.1, "r²SCAN": 180.8, "PBEsol": 168.4, "LDA": 165.2, "HSE06": 196.8}], "agreement": {"margin": 2.0, "all methods": {"on_each_member's_sign": {"agree": 3, "disagree": 0}, "on_each_pair's_order": {"agree": 2, "disagree": 0, "too_close_to_tell": 1}}, "r²SCAN against r²SCAN+rVV10": {"on_each_member's_sign": {"agree": 3, "disagree": 0}, "on_each_pair's_order": {"agree": 2, "disagree": 0, "too_close_to_tell": 1}, "mean_difference": 13.4, "mean_absolute_difference_as_percent_of_the_mean_size": 8.1, "mean_absolute_difference_in_changes_between_members_as_percent_of_their_mean_size": 31.4}, "PBEsol against r²SCAN+rVV10": {"on_each_member's_sign": {"agree": 3, "disagree": 0}, "on_each_pair's_order": {"agree": 2, "disagree": 0, "too_close_to_tell": 1}, "mean_difference": 1.67, "mean_absolute_difference_as_percent_of_the_mean_size": 1.0, "mean_absolute_difference_in_changes_between_members_as_percent_of_their_mean_size": 49.0}, "LDA against r²SCAN+rVV10": {"on_each_member's_sign": {"agree": 3, "disagree": 0}, "on_each_pair's_order": {"agree": 2, "disagree": 0, "too_close_to_tell": 1}, "mean_difference": -2.03, "mean_absolute_difference_as_percent_of_the_mean_size": 1.2, "mean_absolute_difference_in_changes_between_members_as_percent_of_their_mean_size": 27.5}, "HSE06 against r²SCAN+rVV10": {"on_each_member's_sign": {"agree": 3, "disagree": 0}, "on_each_pair's_order": {"agree": 2, "disagree": 0, "too_close_to_tell": 1}, "mean_difference": 30.4, "mean_absolute_difference_as_percent_of_the_mean_size": 18.3, "mean_absolute_difference_in_changes_between_members_as_percent_of_their_mean_size": 72.5}}}, {"quantity": "the barrier on the lowest free path found, in meV per formula unit", "methods_and_checks": ["DFT, from structures that the learned potential PET-MAD proposed. Each semilocal functional has its own relaxations, and any other method is a single point on those of r²SCAN+rVV10. A barrier is its top over the starting state, so it leaves out the larger climb from any lower structure on the way. On a free path the rows of atoms needn't reverse in step, so its barrier depends on the cell's size. The main method is r²SCAN+rVV10. The other methods have only the saddle that is highest in the main one. Barriers have no measured values. The nearest checks against measurements follow, for r²SCAN+rVV10. The steepest slope of a uniform reversal's energy against its polarisation, on the route where it's least, against the coercive fields along c of (111) HfO2 films with Ce, Y or Zr: 7.7 times as large on 5 values (mark 50%). This missed our marks. Films switch by nuclei and moving walls."], "members": [{"member": "n = 0 (Hf32O64)", "r²SCAN+rVV10": 60.9, "r²SCAN": 65.4, "PBEsol": 60.0, "LDA": 59.7}, {"member": "n = 1 (Hf29Ta2MgO64)", "r²SCAN+rVV10": 56.0, "PBEsol": 54.9, "LDA": 54.5}, {"member": "n = 2 (Hf26Ta4Mg2O64)", "note": "Its own record lists a doubt. On the free path HSE06 has only a point at the r²SCAN+rVV10 top, and is much lower there. Its own top may lie elsewhere on that path and be higher. The free path's top lies at 0.86 eV a cell in PET-MAD and 1.72 in r²SCAN+rVV10, where an atom has moved 0.23 Å from the path. So the search is a poor guide here, and it wasn't tested that this saddle still joins the two states.", "r²SCAN+rVV10": 53.8, "r²SCAN": 29.9, "PBEsol": 53.6, "LDA": 54.7, "HSE06": 12.3}]}, {"quantity": "the polarisation that reverses by the tetragonal structure, in μC/cm²", "methods_and_checks": ["DFT, from structures that the learned potential PET-MAD proposed. Each semilocal functional has its own relaxations, and any other method is a single point on those of r²SCAN+rVV10. The nearest checks against measurements follow, for r²SCAN+rVV10. The polarisation by the tetragonal route, against spontaneous ones inferred from Y-doped HfO2 films: 12% off on 3 values (mark 20%). This met our marks. That polarisation, against √3 times the remanent one of (111) HfO2 films with Ce, Y or Zr: 2.1 times as large on 5 values (mark 20%); the changes are 46% off; 2 of 2 go the right way. This missed our marks. A remanent value counts only the part of a film that is polar and switches."], "members": [{"member": "n = 0 (Hf32O64)", "r²SCAN+rVV10": 53.9, "r²SCAN": 52.2, "PBEsol": 54.4, "LDA": 56.9}, {"member": "n = 1 (Hf29Ta2MgO64)", "r²SCAN+rVV10": 54.0, "r²SCAN": 51.8, "PBEsol": 54.3, "LDA": 56.8}, {"member": "n = 2 (Hf26Ta4Mg2O64)", "r²SCAN+rVV10": 52.8, "r²SCAN": 50.1, "PBEsol": 53.1, "LDA": 56.0}], "agreement": {"margin": 0.3, "all methods": {"on_each_member's_sign": {"agree": 3, "disagree": 0}, "on_each_pair's_order": {"agree": 2, "disagree": 0, "too_close_to_tell": 1}}, "r²SCAN against r²SCAN+rVV10": {"on_each_member's_sign": {"agree": 3, "disagree": 0}, "on_each_pair's_order": {"agree": 2, "disagree": 0, "too_close_to_tell": 1}, "mean_difference": -2.2, "mean_absolute_difference_as_percent_of_the_mean_size": 4.1, "mean_absolute_difference_in_changes_between_members_as_percent_of_their_mean_size": 83.3}, "PBEsol against r²SCAN+rVV10": {"on_each_member's_sign": {"agree": 3, "disagree": 0}, "on_each_pair's_order": {"agree": 2, "disagree": 0, "too_close_to_tell": 1}, "mean_difference": 0.367, "mean_absolute_difference_as_percent_of_the_mean_size": 0.7, "mean_absolute_difference_in_changes_between_members_as_percent_of_their_mean_size": 16.7}, "LDA against r²SCAN+rVV10": {"on_each_member's_sign": {"agree": 3, "disagree": 0}, "on_each_pair's_order": {"agree": 2, "disagree": 0, "too_close_to_tell": 1}, "mean_difference": 3.0, "mean_absolute_difference_as_percent_of_the_mean_size": 5.6, "mean_absolute_difference_in_changes_between_members_as_percent_of_their_mean_size": 33.3}}}, {"quantity": "the polarisation that reverses across the cation planes, in μC/cm²", "methods_and_checks": ["DFT, from structures that the learned potential PET-MAD proposed. Each semilocal functional has its own relaxations, and any other method is a single point on those of r²SCAN+rVV10. The nearest checks against measurements follow, for r²SCAN+rVV10. The polarisation by the tetragonal route, against spontaneous ones inferred from Y-doped HfO2 films: 12% off on 3 values (mark 20%). This met our marks. That polarisation, against √3 times the remanent one of (111) HfO2 films with Ce, Y or Zr: 2.1 times as large on 5 values (mark 20%); the changes are 46% off; 2 of 2 go the right way. This missed our marks. A remanent value counts only the part of a film that is polar and switches."], "members": [{"member": "n = 0 (Hf32O64)", "r²SCAN+rVV10": 68.2, "r²SCAN": 69.3, "PBEsol": 67.7, "LDA": 67.4}, {"member": "n = 1 (Hf29Ta2MgO64)", "r²SCAN+rVV10": 68.6, "r²SCAN": 70.1, "PBEsol": 68.4, "LDA": 68.0}, {"member": "n = 2 (Hf26Ta4Mg2O64)", "r²SCAN+rVV10": 70.0, "r²SCAN": 71.9, "PBEsol": 69.8, "LDA": 69.3}], "agreement": {"margin": 0.3, "all methods": {"on_each_member's_sign": {"agree": 3, "disagree": 0}, "on_each_pair's_order": {"agree": 3, "disagree": 0}}, "r²SCAN against r²SCAN+rVV10": {"on_each_member's_sign": {"agree": 3, "disagree": 0}, "on_each_pair's_order": {"agree": 3, "disagree": 0}, "mean_difference": 1.5, "mean_absolute_difference_as_percent_of_the_mean_size": 2.2, "mean_absolute_difference_in_changes_between_members_as_percent_of_their_mean_size": 44.4}, "PBEsol against r²SCAN+rVV10": {"on_each_member's_sign": {"agree": 3, "disagree": 0}, "on_each_pair's_order": {"agree": 3, "disagree": 0}, "mean_difference": -0.3, "mean_absolute_difference_as_percent_of_the_mean_size": 0.4, "mean_absolute_difference_in_changes_between_members_as_percent_of_their_mean_size": 16.7}, "LDA against r²SCAN+rVV10": {"on_each_member's_sign": {"agree": 3, "disagree": 0}, "on_each_pair's_order": {"agree": 3, "disagree": 0}, "mean_difference": -0.7, "mean_absolute_difference_as_percent_of_the_mean_size": 1.0, "mean_absolute_difference_in_changes_between_members_as_percent_of_their_mean_size": 11.1}}}]}